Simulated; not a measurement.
{"material": "amorphous Ge₄₅Te₅₅", "family": "infrared chalcogenide glasses", "design": {"base": "Ge", "second": "Te", "second_percent": 55, "third": null, "third_percent": 0, "fourth": null, "fourth_percent": 0}, "nominal_atomic_percent": {"Ge": 45.0, "Te": 55.0}, "method": "One cell of this glass, which learned potentials quenched from the melt and DFT then relaxed. One cell's values scatter about the glass's. The melts were cooled under a load, which was chosen to bring six trial glasses near their measured densities. So fast a quench leaves more disorder than a real glass has, and the composition may really crystallise or unmix. VASP then calculated the cells in r²SCAN+rVV10 at one k-point, without spin. A cell counts as relaxed if no force is over 0.15 eV/Å. A learned potential proposes how the ions follow a strain or a field, and directions in which it slides are pinned. That can leave one cell's modulus a fifth too high. The moduli are Voigt's averages, an upper bound. Neighbours are counted within 0.4 Å of the sum of their covalent radii but not across four-membered rings, and their means are over the atoms. The mean bond length averages each kind of bond's median. The formation energy is from the elements' crystals and molecules, whose runs had their own cutoff and k-meshes, with no correction. The electrons' responses are plain r²SCAN's. The spectrum is of independent electrons on a finer mesh, with the empty bands raised by HSE06's shift. Tauc's line is fitted where α is 100,000 to 400,000 per cm. The index is at 1550 nm, from that spectrum alone. The index leaves out the defects' absorption, below the Tauc gap or under 0.25 eV in r²SCAN. A nearly gapless cell's index can be a fifth from the others'.", "check_against_measurements": {"summary": "Against measurements on chalcogenide films and glasses, this method's mean error, and its root-mean-square error in a change, were: density 3% low and 4% (32 cases, and 1 with no value); Young's modulus 14% low and 20% (32 cases); index 7% high and 11% (18 cases); dielectric constant κ 4% high and 24% (8 cases, and 2 with no value); Tauc gap 22% low and 29% (27 cases). Over amorphous materials of all sorts, they were 1% high and 2% for 50 bond lengths, and 1% high and 13% for 53 coordination numbers. Between like materials the Tauc gap did no better than predicting no change. There were too few cases to judge dielectric constant κ. No formation energy or thermal conductivity was compared.", "properties": {"density": {"bar": "met", "least_change_taken_as_resolved": "10%"}, "Young's modulus": {"bar": "missed, with an error in a change of 20%, against a bar of 13% and 44% for predicting no change", "least_change_taken_as_resolved": "22%"}, "refractive index": {"bar": "missed, with an error in a change of 11%, against a bar of 3.5% and 22% for predicting no change", "least_change_taken_as_resolved": "13%"}, "mean bond length": {"bar": "missed, with an error in a change of 2.7% among films, against a bar of 2% and 22% for predicting no change", "least_change_taken_as_resolved": "4%"}, "mean coordination number": {"bar": "missed, with an error in a change of 13% (15% among films), against a bar of 10% and 69% for predicting no change", "least_change_taken_as_resolved": "17%"}}, "failed": {"Tauc gap, between like materials": "an error in a change of 29%, against a bar of 9% and 24% for predicting no change"}}, "atoms_in_the_cell": {"Ge": 45, "Te": 55}, "density_g_per_cm3": 5.545, "youngs_modulus_gpa": 28.681, "mean_coordination": 2.9, "mean_bond_length_angstrom": 2.714, "formation_energy_ev_per_atom": 0.057, "bulk_modulus_gpa": 21.297, "shear_modulus_gpa": 11.243, "failures": [], "structure_from_the_learned_potential": {"cubic_cell_side_angstrom": 14.491, "positions_angstrom": {"Ge": [[1.749, 6.381, 0.3], [7.947, 3.472, 8.474], [7.662, 1.35, 1.546], [13.886, 12.436, 1.465], [1.618, 7.539, 7.682], [8.215, 5.681, 5.426], [13.867, 0.608, 6.646], [14.449, 12.534, 12.054], [11.971, 5.246, 13.09], [3.49, 10.867, 8.719], [10.992, 8.61, 2.58], [2.711, 14.032, 6.582], [4.963, 1.802, 3.823], [10.979, 12.222, 5.85], [11.132, 13.719, 3.551], [8.785, 3.128, 13.282], [5.482, 4.331, 11.694], [14.104, 3.577, 2.552], [12.077, 2.504, 1.545], [10.974, 8.205, 6.477], [3.762, 11.244, 12.677], [0.138, 6.322, 10.756], [5.413, 2.261, 6.296], [5.698, 14.177, 8.551], [3.249, 9.166, 4.639], [13.939, 13.55, 9.78], [7.942, 8.802, 1.281], [8.711, 10.581, 8.839], [13.909, 10.639, 5.059], [1.985, 3.56, 5.803], [5.413, 4.174, 1.041], [12.306, 0.699, 14.286], [1.573, 7.618, 3.519], [5.75, 0.218, 12.807], [7.772, 9.72, 5.057], [6.314, 12.176, 1.309], [1.77, 10.974, 1.229], [3.079, 4.791, 1.636], [2.125, 6.07, 12.323], [9.587, 5.733, 8.684], [11.551, 12.68, 9.913], [5.856, 12.966, 10.75], [11.867, 8.844, 10.43], [9.1, 10.978, 12.647], [12.235, 2.827, 10.577]], "Te": [[0.86, 8.818, 9.79], [8.321, 7.777, 7.302], [3.145, 8.488, 1.017], [1.703, 5.034, 8.204], [0.318, 14.457, 13.853], [13.386, 9.735, 2.469], [13.748, 14.102, 3.606], [6.491, 7.242, 2.912], [3.697, 1.483, 8.267], [11.277, 0.072, 7.151], [6.862, 2.161, 11.136], [1.188, 10.401, 13.017], [9.894, 4.929, 11.514], [2.531, 0.735, 4.232], [13.867, 3.567, 12.613], [14.396, 7.925, 5.72], [10.169, 8.107, 0.113], [4.024, 8.461, 7.078], [10.941, 0.971, 12.094], [4.785, 12.413, 6.754], [6.733, 14.289, 3.59], [9.996, 3.925, 6.642], [3.126, 13.12, 10.783], [6.882, 5.316, 13.711], [10.323, 1.768, 3.296], [9.191, 10.592, 2.881], [0.582, 12.593, 7.548], [11.738, 10.667, 8.216], [7.936, 13.834, 14.138], [5.357, 6.358, 10.07], [10.651, 4.546, 0.763], [5.929, 4.726, 7.058], [3.07, 3.621, 12.29], [14.481, 1.549, 9.397], [4.973, 1.674, 0.62], [1.96, 11.431, 4.384], [7.266, 4.405, 2.857], [14.0, 6.083, 1.656], [9.213, 8.696, 11.133], [3.226, 5.508, 4.168], [10.846, 6.553, 4.202], [13.087, 7.582, 12.786], [12.054, 6.68, 8.515], [8.893, 12.883, 10.384], [11.245, 12.987, 0.872], [5.474, 10.165, 3.547], [3.731, 12.821, 0.482], [8.297, 12.025, 6.363], [13.879, 3.685, 5.138], [5.936, 10.405, 9.895], [1.772, 2.531, 1.517], [12.104, 11.37, 12.244], [7.601, 0.983, 7.213], [6.6, 9.997, 13.914], [4.21, 7.66, 12.271]]}}, "structure_relaxed_by_dft": {"cubic_cell_side_angstrom": 14.55, "positions_angstrom": {"Ge": [[1.811, 6.328, 0.229], [7.905, 3.456, 8.472], [7.636, 1.333, 1.425], [13.903, 12.499, 1.687], [1.564, 7.586, 7.78], [8.278, 5.732, 5.454], [13.89, 0.695, 6.766], [14.504, 12.612, 12.25], [11.982, 5.281, 13.122], [3.536, 10.848, 8.669], [11.045, 8.562, 2.573], [2.671, 14.171, 6.652], [4.876, 1.858, 3.699], [11.04, 12.305, 5.941], [11.014, 13.897, 3.679], [8.855, 3.094, 13.415], [5.588, 4.278, 11.7], [14.133, 3.664, 2.626], [12.111, 2.561, 1.628], [11.169, 8.209, 6.456], [3.843, 11.374, 12.702], [0.096, 6.287, 10.814], [5.381, 2.339, 6.192], [5.788, 14.183, 8.431], [3.172, 9.191, 4.637], [14.142, 13.622, 9.918], [7.999, 8.866, 1.286], [8.826, 10.64, 8.88], [13.928, 10.579, 5.156], [2.015, 3.599, 5.904], [5.451, 4.187, 1.071], [12.366, 0.724, 14.436], [1.5, 7.645, 3.466], [5.747, 0.16, 12.77], [7.718, 9.776, 5.065], [6.4, 12.197, 1.263], [1.833, 10.98, 1.222], [3.099, 4.778, 1.664], [2.165, 6.015, 12.309], [9.491, 5.839, 8.773], [11.671, 12.739, 9.938], [5.936, 12.957, 10.657], [12.003, 8.882, 10.449], [9.197, 10.974, 12.795], [12.245, 2.785, 10.603]], "Te": [[0.851, 8.883, 9.89], [8.426, 7.914, 7.216], [3.166, 8.502, 0.97], [1.8, 5.085, 8.312], [0.336, 0.047, 13.973], [13.423, 9.781, 2.515], [13.675, 14.203, 3.791], [6.542, 7.237, 2.902], [3.82, 1.476, 8.298], [11.312, 0.115, 7.365], [6.962, 2.093, 11.124], [1.282, 10.487, 13.054], [9.907, 4.869, 11.574], [2.431, 0.767, 4.26], [13.909, 3.645, 12.555], [14.442, 7.857, 5.76], [10.221, 8.231, 0.02], [3.985, 8.473, 7.077], [11.036, 0.899, 12.211], [4.681, 12.476, 6.66], [6.661, 14.404, 3.55], [10.042, 3.986, 6.755], [3.182, 13.263, 10.83], [6.931, 5.299, 13.764], [10.324, 1.898, 3.383], [9.307, 10.586, 2.962], [0.525, 12.7, 7.574], [11.764, 10.708, 8.225], [7.929, 13.826, 14.137], [5.443, 6.336, 10.097], [10.65, 4.568, 0.735], [5.919, 4.782, 7.036], [3.164, 3.566, 12.268], [0.043, 1.581, 9.523], [5.017, 1.716, 0.468], [1.898, 11.483, 4.473], [7.284, 4.345, 2.931], [14.056, 6.072, 1.494], [9.289, 8.755, 11.218], [3.206, 5.585, 4.198], [10.987, 6.49, 4.22], [13.112, 7.618, 12.825], [12.057, 6.672, 8.594], [9.014, 12.96, 10.474], [11.274, 13.108, 0.999], [5.367, 10.08, 3.445], [3.799, 12.862, 0.513], [8.331, 12.056, 6.413], [13.97, 3.799, 5.233], [5.958, 10.405, 9.833], [1.688, 2.542, 1.572], [12.232, 11.382, 12.291], [7.584, 1.034, 7.064], [6.618, 10.029, 13.94], [4.273, 7.605, 12.308]]}}, "run_times": ["melt and quench on a learned NEP in LAMMPS, and an anneal on PET-MAD-S 1.6, 6 runs (100 atoms): 1,172 to 1,862 s each on 4 vCPUs (AMD EPYC).", "r²SCAN+rVV10 relaxation in VASP, 6 runs (100 atoms): 394 to 1,189 s each on 16 vCPUs (AMD EPYC, Intel Xeon).", "a step, with no result, 4 runs: 51 to 94 s each on 16 vCPUs (AMD EPYC, Intel Xeon).", "r²SCAN+rVV10 elastic constants in VASP, 6 runs (100 atoms): 526 to 1,320 s each on 16 vCPUs (AMD EPYC, Intel Xeon).", "HSE06 levels in VASP, 4 runs (100 atoms): 149 to 230 s each on 16 vCPUs (AMD EPYC, Intel Xeon).", "r²SCAN optical spectrum in VASP, 4 runs (100 atoms): 399 to 765 s each on 16 vCPUs (AMD EPYC, Intel Xeon)."]}